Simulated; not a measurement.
{"fragment": "SiH3CH3", "formula": "SiCH6", "covered_by": "(Cp)*, 5 in the cell, or 3.2 a nm²", "abbreviations": {"Cp": "cyclopentadienyl, C5H5"}, "face": "IrSi(011)", "about": "Part of a network of reactions for the thermal atomic layer deposition of IrSi on itself. The slab was cut from the crystal at rev-vdW-DF2's lattice (a = 5.556, b = 3.295, c = 6.265 Å), and is 7.4 Å thick, with its lowest 50% of atoms held and Si outermost. In rev-vdW-DF2 it had the lowest surface energy, by only 1 to 3%, of 38 endings of 9 low-index faces that aren't polar, each in its smallest cell, at chemical potentials midway between those of the film's equilibria with its two neighbouring solids. In rev-vdW-DF2's tests of this slab with Cl, CO and an adatom, a finer k-mesh than the energies' moved an energy of adsorption by up to 0.03 eV (1.6%), and more held layers by 0.07 eV (4.1%), where the percentages are of those energies' mean size.", "method": "Plane-wave PAW DFT in our DFT code. rev-vdW-DF2 made the structures and vibrations, from starts that learned potentials proposed, and r²SCAN+rVV10, optB88-vdW and RPBE are single points on those structures. optB88-vdW is close kin to rev-vdW-DF2, so their agreement shows little. RPBE has no dispersion, so it binds large fragments too weakly, to the slab and to each other. A star marks what is adsorbed. Energies are electronic, with no zero-point energy unless they say so. PET-MAD ran with D3 dispersion. The slab is Ir48Si48, with its lowest 48 atoms held, in a cell of 1.57 nm² by 27.5 Å, with a dipole correction. Its k-mesh is 2×2 shifted for structures and 2×2 shifted for energies, which are extrapolated from a Gaussian smearing of 0.2 eV. Each energy had a search for lower electronic states. rev-vdW-DF2's also tested for a magnet, and the other methods have spin only where it found one. In a bond or a structure the slab's atoms are marked (s) and the layer's (l), and z is from the slab's highest atom under the layer alone. Atoms count as bonded within 1.22 times the sum of their covalent radii plus 0.1 Å, and hollows of different stacking aren't told apart. Wavenumbers are with the slab held still, so by the reduced mass the stretch of a bond to one of its atoms is too low, by up to about half where that atom is much the lighter. The layer is held still too, so the stretch of a heavy atom's bond to one of its light atoms can be several times too low. The layer's copies are spectators, and whatever the equation names is added to them. Every structure has that same count, which stay whole on the slab but are arranged anew, and its energy is taken against the layer alone, as its own search arranged it, which needn't be the lowest way. What is added can squeeze the spectators into the rest of a small cell, which can cost more than on a wide face at this coverage. Only a metal atom that is added, bare or in a complex, may bond to spectators, and not if one of its ligands is their like. Any other bond to one counts as another species, and so as another step. Whether such a layer would form, or last at a process's temperature, isn't tested here.", "the_layer_alone_in_rev-vdW-DF2": {"copies_by_their_bonds": {"C to 1 Ir; C to 1 Si (×2)": 3, "C to 1 Si": 2}}, "known_errors": ["Against 9 binding energies of H, O and small molecules on Ru, Rh and Ir, derived from measurements, the mean absolute error was 0.33 eV (29% of the mean size) in rev-vdW-DF2, 0.49 (43%) in r²SCAN+rVV10, 0.33 (29%) in optB88-vdW and 0.29 (25%) in RPBE. In rev-vdW-DF2, all of them were too strong. RPBE's error is mostly that of NH₃ and two alkanes, which it binds too weakly or not at all. In rev-vdW-DF2, 7 differences between them of over 0.2 eV (0.61 on average) were 25% off, and 100% had the right sign. So rev-vdW-DF2 missed our pass mark (0.2 eV and 25%, with differences under 50% off and 85% right in sign). Trends between faces are barely tested. No measured case had a halogen, a precursor or a large ligand, or was on Mo or a compound.", "That check is of clean faces. Among spectators only two values were checked, water's binding among O on Ru and CO's barrier to burning among O on Rh (with 0.44 of a layer, against the measured 0.5), and the mean absolute error was 0.18 eV (20% of the mean size) in rev-vdW-DF2, 0.33 (37%) in r²SCAN+rVV10, 0.18 (21%) in optB88-vdW and 0.27 (30%) in RPBE. These are too few for a pass.", "A lower arrangement may exist. A fragment that is no step's reactant has seldom had such a start.", "Of 161 random states and tops on covered faces, a search twice as long from another seed found one lower by over 0.1 eV for 29 (18%), by 1.12 eV at most, and only a higher one for 25. It found one for 1 of the 2 that had none.", "In 14 random cases with no spin in the narrower cells, VASP's r²SCAN+rVV10 gave the saddles' heights over their two ends within 0.008 eV of this program's on average (1.0% of their mean size), and 0.04 eV at worst."], "search": "The learned potential PET-MAD relaxed 56 starts, and then 32 changes to the lowest. The starts brought the free molecule down onto the layer or into a hole in it, or took its poses from the clean face, so a lower form may lie behind a barrier. Some were set aside, as a spectator rose out of contact with the slab (1 start). Another learned potential relaxed the lowest again. DFT relaxed 4 of the proposed structures.", "reaction": "SiH3CH3(g) → SiH3CH3*", "its_energy_eV": {"covered": {"rev-vdW-DF2": -0.31, "r²SCAN+rVV10": -0.32, "optB88-vdW": -0.42, "RPBE": 0.18, "range": "0.60 eV, 195% of their mean size (0.11 eV without RPBE)", "signs": "differ, but only by RPBE's"}, "clean": {"rev-vdW-DF2": -0.39, "r²SCAN+rVV10": -0.49, "optB88-vdW": -0.41, "RPBE": 0.14}}, "rise_from_the_clean_face_eV": {"rev-vdW-DF2": 0.08, "r²SCAN+rVV10": 0.17, "optB88-vdW": -0.01, "RPBE": 0.04, "range": "0.18 eV, of values near zero (0.18 eV without RPBE)", "signs": "too near zero to tell"}, "in_rev-vdW-DF2": {"bonded": "it lies clear of the slab", "bonded_on_the_clean_face": "no bond to the slab", "bonds_to_the_slab_Å": "none, and the nearest contact is 4.30 Å", "own_bonds_Å": {"C1–H2": 1.1, "C1–H3": 1.1, "C1–H4": 1.1, "C1–Si5": 1.88, "Si5–H6": 1.5, "Si5–H7": 1.5, "Si5–H8": 1.5}, "bader_charge_e": 0.0, "bader_charges_e": {"C1": -0.72, "H2": 0.01, "H3": 0.02, "H4": 0.03, "Si5": 2.66, "H6": -0.66, "H7": -0.66, "H8": -0.66}, "work_function_eV": {"the_layer_alone": 4.48, "with_it": 4.42}, "wavenumbers_cm-1": "39 46 57 68 89 149 243 512 518 684 860 861 915 929 938 1247 1412 1415 2138 2147 2148 2945 3020 3023", "to_the_nearest_spectators_Å": ["H2–H(l) 2.47", "Si5–H(l) 2.86", "Si5–H(l) 3.24"], "structure_Å": "C1 0.00 0.00 5.21; H2 0.73 -0.81 5.34; H3 -0.46 0.21 6.18; H4 -0.79 -0.35 4.53; Si5 0.82 1.54 4.52; H6 1.41 1.27 3.17; H7 -0.18 2.64 4.36; H8 1.91 2.03 5.41; H(l) 1.44 -1.49 3.08; H(l) -0.72 1.41 2.11; H(l) 1.67 3.57 2.14"}, "notes": ["Some of the clean face's values are from a cell of another width."], "doubts": ["Some of these results are doubtful; see the notes after them."], "notes_on_the_results": {"doubts": ["On PET-MAD 8 of 40 starts of SiH3CH3* on the clean face broke up, so it may split as it lands. Its state is only the lowest that stayed whole."]}, "run_times": ["a search for a fragment's layers with the learned potential PET-MAD (196 atoms): 4,576 s on 16 vCPUs (AMD EPYC).", "anneals by molecular dynamics, and relaxations with a learned potential, and not DFT (146 atoms): 101 s on one shared H100.", "relaxations with a learned potential, and not DFT, 2 runs (146 to 154 atoms): 2 to 3 s each on one shared H100.", "rev-vdW-DF2 relaxation of a slab in our DFT code, 8 runs (146 to 154 atoms): 269 to 754 s each on 16 vCPUs (AMD EPYC).", "rev-vdW-DF2 single point on a slab in our DFT code, with a search for lower electronic states, 4 runs (146 to 154 atoms): 72 to 708 s each on 16 vCPUs (AMD EPYC).", "a search for a fragment's poses with the learned potential PET-MAD (104 atoms): 305 s on 16 vCPUs (AMD EPYC).", "a search for a fragment's poses among spectators with the learned potential PET-MAD (154 atoms): 944 s on 16 vCPUs (AMD EPYC).", "r²SCAN+rVV10 single point on a slab in our DFT code, with a search for lower electronic states, 2 runs (146 to 154 atoms): 295 to 389 s each on 16 vCPUs (AMD EPYC).", "optB88-vdW single point on a slab in our DFT code, with a search for lower electronic states, 2 runs (146 to 154 atoms): 74 to 119 s each on 16 vCPUs (AMD EPYC).", "RPBE single point on a slab in our DFT code, with a search for lower electronic states, 2 runs (146 to 154 atoms): 58 to 81 s each on 16 vCPUs (AMD EPYC).", "rev-vdW-DF2 force constants of an adsorbate by finite differences in our DFT code, 2 runs (154 atoms): 704 to 872 s each on 16 vCPUs (AMD EPYC)."]}